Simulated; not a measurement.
{"formula": "Y2Cr4Ga3N3", "space_group": "C2/c", "property": "electric field gradients and quadrupole couplings", "method": {"name": "r²SCAN", "program": "dft", "known_error": "In our tests on 74 crystals, none a known magnet or with a U, 83 quadrupole couplings lay typically 10% from the measured ones, but small ones can be far off, and in four salts with nearly degenerate d orbitals Fe's Mössbauer splittings were mostly 1.6 to 3 times too large."}, "notes": ["The gradients are for atoms at rest. Vzz is the tensor's principal value of largest size. A coupling is the size of eQVzz/h, for the isotope's tabulated quadrupole moment Q (Stone, IAEA, INDC(NDS)-0833, 2021). A site's number counts its element's sites in the structure's order.", "The gradients are those of the magnetic state, whose order, uneven filling of the orbitals or slight distortion can give a site a gradient or an asymmetry that the structure's symmetry forbids. Where it makes a site's atoms differ, the largest is given. An NQR line leaves out the hyperfine field of that order, which would split it.", "The remaining notes are on the crystal's structure and ground state.", "r²SCAN can choose the wrong magnetic order, or give one to a crystal that really has none."], "caution": "Some of these results are doubtful; see the notes after them.", "values": {"sites": {"Y": {"Vzz_1e21_V_per_m2": -2.31, "asymmetry": 0.37}, "Cr1": {"Vzz_1e21_V_per_m2": -1.43, "asymmetry": 0.87, "isotope": "53Cr", "quadrupole_coupling_size_MHz": 5.18, "highest_NQR_line_MHz": 2.9}, "Cr2": {"Vzz_1e21_V_per_m2": 1.34, "asymmetry": 0.66, "isotope": "53Cr", "quadrupole_coupling_size_MHz": 4.86, "highest_NQR_line_MHz": 2.6}, "Ga1": {"Vzz_1e21_V_per_m2": -6.6, "asymmetry": 0.37, "Vzz_axis": "at 89° to its shortest bond (to Ga)", "isotope": "69Ga", "quadrupole_coupling_size_MHz": 27.3, "highest_NQR_line_MHz": 14.0}, "Ga2": {"Vzz_1e21_V_per_m2": -7.38, "asymmetry": 0.24, "Vzz_axis": "at 89° to its shortest bond (to Ga)", "isotope": "69Ga", "quadrupole_coupling_size_MHz": 30.5, "highest_NQR_line_MHz": 15.4}, "N1": {"Vzz_1e21_V_per_m2": -2.9, "asymmetry": 0.59, "isotope": "14N", "quadrupole_coupling_size_MHz": 1.44, "highest_NQR_line_MHz": 1.29}, "N2": {"Vzz_1e21_V_per_m2": 1.53, "asymmetry": 0.22, "isotope": "14N", "quadrupole_coupling_size_MHz": 0.755, "highest_NQR_line_MHz": 0.608}}}, "structure": {"cell": {"a": 9.279, "b": 5.312, "c": 13.681, "beta": 103.35}, "sites": [["Y", "8f", 0.0449, 0.0829, 0.8887], ["Cr", "8f", 0.1119, 0.4131, 0.0843], ["Cr", "8f", 0.2236, 0.4169, 0.4157], ["Ga", "4e", 0, 0.4347, 0.25], ["Ga", "8f", 0.2403, 0.1548, 0.2502], ["N", "4c", 0.25, 0.25, 0], ["N", "8f", 0.0881, 0.2644, 0.4999]], "relaxed_in": "r²SCAN", "starting_structure": "a calculated one from the Open Quantum Materials Database"}, "ground_state": {"method": "r²SCAN", "program": "dft", "energy_above_hull_meV_per_atom": 46, "magnetic_order": "antiferromagnetic"}, "notes_on_the_results": {"notes": ["By Löwdin's projections, Ga1's p orbital along the axis of Vzz holds 0.97 electrons, and the two across it 0.76 each on average; Ga2's p orbital along the axis of Vzz holds 0.99 electrons, and the two across it 0.76 each on average. These counts move charge from anions to cations, so they compare only between sites with like neighbours, and to about 0.03 electron. In our tests such counts followed large changes of a gradient, but not always those of about 10%.", "Where the asymmetry is near 1, Vzz's sign and axis say little.", "The remaining notes are on the crystal's structure and ground state.", "Without a U, the gap in r²SCAN of a compound with moments on an open d shell can be several times too narrow."]}, "run_times": {"this_property": ["r²SCAN single point with electric field gradients (24 atoms, 120 k-points, spin-polarised): 2.2 min on 16 vCPUs (Intel Xeon).", "r²SCAN single point (24 atoms, 120 k-points, spin-polarised): 2.9 min on 16 vCPUs (Intel Xeon).", "Together these used 82 vCPU-minutes."]}}